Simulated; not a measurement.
{"formula": "TlCeNiF6", "space_group": "P-31c", "property": "band gap", "method": {"name": "HSE06, without phonons or spin–orbit coupling", "program": "dft", "known_error": "In our tests on 44 magnetic insulators of 3d metals, HSE06 missed the measured gap, mostly an edge of absorption, by 0.7 eV on average, and was usually too wide."}, "notes": ["The least direct gap is taken within one spin.", "Spin–orbit coupling, which is left out, may narrow this gap.", "In our tests on 202 insulators with thallium, it took 0.15 eV off the gap in the median, and up to 1.0.", "Excitations within a partly filled d shell can absorb light far below this gap.", "The remaining notes are on the crystal's structure and ground state.", "r²SCAN+U can choose the wrong magnetic order, or give one to a crystal that really has none."], "caution": "The crystal's structure or ground state is in some doubt; see the notes after the results.", "structure": {"cell": {"a": 5.865, "c": 11.364}, "sites": [["Tl", "2b", 0, 0, 0], ["Ce", "2c", "1/3", "2/3", 0.25], ["Ni", "2d", "2/3", "1/3", 0.25], ["F", "12i", 0.0372, 0.3921, 0.6509]], "relaxed_in": "r²SCAN+U (U = 1 eV on Ce and 2.4 eV on Ni)", "starting_structure": "a calculated one from the Alexandria database"}, "values": {"band_gap_eV": 4.11, "gap_type": "between opposite spins", "valence_top_at": "M", "conduction_bottom_at": "M", "least_direct_gap_eV": 4.42, "least_direct_gap_at": "Γ", "band_gap_with_spin_orbit_eV": null, "sizes_of_the_largest_moments_within_atomic_spheres_μB": {"Ni": 1.76, "Ce": 0.94}}, "ground_state": {"method": "r²SCAN+U", "program": "dft", "energy_above_hull_meV_per_atom": 134, "band_gap_eV": 2.28, "band_gap_with_spin_orbit_eV": 2.19, "magnetic_order": "ferromagnetic", "kind_of_order_is_decided_in_this_method": false}, "notes_on_the_results": {"notes": ["The valence top is in the majority spin, and the conduction bottom in the other.", "HSE06 with spin–orbit coupling isn't set up here for magnets. The change that the coupling makes in r²SCAN+U would leave a gap of 4.02 eV, but what it does to this partly filled shell there needn't hold in HSE06.", "The remaining notes are on the crystal's structure and ground state.", "The magnetic order is undecided, since the lowest states are too close to rank with confidence."]}, "run_times": {"this_property": ["HSE06 single point with band energies (18 atoms, 32 k-points, bands at 2 k-points, spin-polarised): 3.9 min on 16 vCPUs (Intel Xeon)."]}}